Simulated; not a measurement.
{"formula": "ZnHfO3", "space_group": "R-3c", "property": "elastic stiffness", "method": {"name": "r²SCAN, from the stresses under strains of about 1% with the atoms relaxed, at 0 K", "program": "dft", "known_error": "In our tests of r²SCAN on semiconductors and insulators without moments, the bulk modulus was typically 6% from the measured one (167 crystals), and the shear modulus 4%, mostly too high (57)."}, "notes": ["The constants are the independent ones, in Voigt's notation, with x along a and y in the plane of a and b.", "The first three moduli are a polycrystal's, as Hill's means of Reuss's and Voigt's bounds, and they give the sound speeds and the Debye temperature. The hydrostatic bulk modulus is a single crystal's, in the limit of zero pressure. The minimum conductivity is Cahill's estimate of what vibrations alone would carry in the same solid fully disordered, at high temperature, and isn't the crystal's.", "An elastically stable crystal can still have unstable vibrations.", "The values leave out spin–orbit coupling.", "The remaining notes are on the crystal's structure and ground state.", "The gap in r²SCAN is typically 20 to 30% too narrow, by our tests."], "values": {"bulk_modulus_GPa": 204, "shear_modulus_GPa": 89.6, "young_modulus_GPa": 234, "poisson_ratio": 0.31, "elastically_stable": true, "elastic_constants_GPa": {"C11": 371, "C12": 187, "C13": 135, "C33": 242, "C44": 93.4, "C14": -11.9}, "density_g_per_cm3": 8.21, "hydrostatic_bulk_modulus_GPa": 197, "bulk_modulus_bounds_GPa": [197, 211], "shear_modulus_bounds_GPa": [88.2, 90.9], "universal_anisotropy_index": 0.23, "bulk_over_shear_modulus": 2.28, "young_moduli_along_x_y_z_GPa": [251, 251, 176], "linear_compressibilities_along_x_y_z_per_TPa": [1.08, 1.08, 2.92], "longitudinal_sound_speed_km_per_s": 6.27, "transverse_sound_speed_km_per_s": 3.3, "mean_sound_speed_km_per_s": 3.69, "debye_temperature_K": 483, "minimum_lattice_thermal_conductivity_W_per_m_K": 1.4}, "structure": {"cell": {"a": 5.321, "c": 14.444}, "sites": [["Zn", "6a", 0, 0, 0.25], ["Hf", "6b", 0, 0, 0], ["O", "18e", 0.3599, 0, 0.25]], "relaxed_in": "r²SCAN", "starting_structure": "a calculated one from the Open Quantum Materials Database"}, "ground_state": {"method": "r²SCAN", "program": "dft", "energy_above_hull_meV_per_atom": 79, "magnetic_order": "none"}, "run_times": {"this_property": ["r²SCAN relaxation in a fixed cell for the elastic constants, 4 runs (10 atoms, 196 k-points, 4 steps): 17 to 36 s each on 4 vCPUs, summing to 1.7 min."]}}